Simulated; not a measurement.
{"formula": "GeS", "space_group": "P3m1", "property": "one free layer's structure and bands, and the energy to peel it off the crystal", "method": {"name": "r²SCAN+rVV10", "program": "dft", "known_error": "In our tests its exfoliation energies lay within the wide scatter of measurements for three crystals and 35% under the one measurement for a fourth, the gaps of 11 monolayers were on average a fifth narrower than tunnelling spectra give on a substrate (which itself narrows them), and the ionisation energies of three dichalcogenides were within 0.15 eV of the usual values on a substrate, so that with the narrow gaps their affinities came out 0.4 to 0.6 eV too large, while wide-gap BN's ionisation energy was 1.5 eV too small."}, "notes": ["A layer's two faces differ, and the crystal's layers all point one way, so the free layer's energy includes that of the field across it, which the crystal lacks.", "The layer is polar, so its ionisation energies and affinities are for its lower face and then its upper one, by the heights in its structure.", "The layer's values leave out spin–orbit coupling.", "The layer was relaxed with about 14 Å of vacuum between its images, keeping its symmetry, and wasn't tested for distortions or unstable vibrations. Its cell is converged to about 0.3% by its stress, with any steps made between relaxations in fixed cells.", "The space group and the ground state are the bulk crystal's, as are the sizes of the errors in the later notes, though their warnings about the method hold for the layer too."], "caution": "Some of these results are doubtful; see the notes after them.", "values": {"exfoliation_energy_meV_per_Å2": 16.1, "exfoliation_energy_meV_per_atom": 84, "layer_band_gap_eV": 2.83, "layer_gap_is_direct": false, "layer_least_direct_gap_eV": 3.05, "layer_valence_top_at": "a point 0.5 of the way from Γ to K", "layer_conduction_bottom_at": "a point 0.8 of the way from Γ to M", "layer_ionisation_energy_eV": [6.22, 6.75], "layer_electron_affinity_eV": [3.39, 3.92], "layer_step_in_vacuum_level_eV": 0.53, "layer_magnetic_order": "none", "layer_thickness_between_outermost_nuclei_Å": 1.34, "layer_strain_when_freed_percent": -0.8, "layer_spacing_in_the_crystal_Å": 4.55, "shortest_contact_between_layers_Å": 3.78}, "structure": {"free_layer": {"layer_group_in_its_standard_setting": "p3m1", "cell": {"a": 3.439, "b": 3.439, "gamma": 120.0}, "columns": ["element", "x", "y", "height_Å"], "atoms": [["Ge", 0.3333, 0.6667, -0.672], ["S", 0.0, 0.0, 0.672]], "relaxed_in": "r²SCAN+rVV10"}, "bulk_crystal": {"cell": {"a": 3.469, "c": 4.555}, "sites": [["Ge", "1a", 0, 0, 0], ["S", "1b", "1/3", "2/3", 0.2957]], "relaxed_in": "r²SCAN+rVV10", "starting_structure": "a calculated one from the Alexandria database"}}, "ground_state": {"method": "r²SCAN+rVV10", "program": "dft", "energy_above_hull_meV_per_atom": 86, "magnetic_order": "none"}, "notes_on_the_results": {"notes": ["Where the edges lie is less sure than the gap, since other valleys may come close.", "The layer's gap in HSE06 isn't given, since that is set up only for a layer with a gap of its own whose two faces' vacuum levels differ by under 0.5 eV.", "The shortest contact between the crystal's layers is Ge–S, which may be partly a chemical bond, unlike those in the van der Waals crystals of our tests.", "The remaining notes are on the crystal's structure and ground state.", "Another structure of this formula, a measured one (COD 2107064) in space group Pnma, lies 66 meV per atom below the crystal.", "At its size, the gap in r²SCAN+rVV10 is typically 20 to 40% too narrow, by our tests, and can be under half the real one."]}, "run_times": {"this_property": ["r²SCAN+rVV10 single point, 7 runs (2 atoms): from 5 s to 13 s (both of those: 648 k-points) on 4 vCPUs (AMD EPYC), summing to 51 s.", "r²SCAN+rVV10 relaxation in a fixed cell, 3 runs (2 atoms, 81 k-points, cell with vacuum, 4 steps): 7 to 8 s each on 4 vCPUs (AMD EPYC), summing to 23 s.", "r²SCAN+rVV10 single point with band energies, 3 runs (2 atoms, 49 k-points, cell with vacuum): from 7 s (bands at 66 k-points) to 8 s (bands at 30 k-points) on 4 vCPUs (AMD EPYC), summing to 23 s.", "Together these used 6.5 vCPU-minutes."]}}